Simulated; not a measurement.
{"material": "A free film of monoclinic (P2₁/c) Hf0.5Zr0.5O2 with (001) faces, 6 layers of cations thick, in a 2×1 cell, at its crystal's own lattice, bare, doped with 1 × (1 Si for Hf) in the cell", "series": ["A free film of Hf0.5Zr0.5O2, 6 layers of cations thick, with 4 in each, at its crystal's own lattice, doped with 1 × (1 Si for Hf) in the cell. What changes is the phase and its face.", "A free film of a compound in the phase monoclinic (P2₁/c) with (001) faces, 6 layers of cations thick, in a 2×1 cell, at its crystal's own lattice, bare, doped with 1 × (1 Si for the host's cation) in the cell. What changes is the compound.", "A free film of monoclinic (P2₁/c) Hf0.5Zr0.5O2 with (001) faces, 6 layers of cations thick, in a 2×1 cell, at its crystal's own lattice, bare, doped with 1 × (a dopant's neutral group) in the cell. What changes is the dopant."], "method": "Plane-wave PAW DFT in VASP 6.6.1, with static nuclei and a 600 eV cutoff, on a neutral periodic film of Zr12Hf11SiO48 with 14 Å of vacuum and a dipole correction. It was cut from the crystal's r²SCAN+rVV10 structure (indexed on a cell of 5.109, 5.208 and 5.269 Å at 90.0°, 99.2° and 90.0°), with a face of 10.217 × 5.208 Å at 90.0°. Hf and Zr fill alternate planes, which cross the film. Energies are on a 1×2 k-mesh that is shifted off Γ. Levels are on a 1×2 one with Γ, which can miss a band's edge, and so are HSE06's energies, as differences from r²SCAN+rVV10's. One-shot HSE06 is HSE06's energy and levels on r²SCAN+rVV10's orbitals, without self-consistency. There is no vibrational energy, substrate or electrode. The cell has 24 cation sites, 4 in each layer, so the dopants aren't dilute. At each depth the learned potential PET-MAD, with an electrostatic term of ours, searched their sites and surroundings, from the undoped film's r²SCAN+rVV10 structure. The dopants stay in the named layers of cations, or for an anion beside them, and anything that only balances their charge may lie about a layer further. The middle is only 2 layers under a face's, so it isn't the bulk. It is both central layers, which dopants may share, so the sign of the vacuum's step there can depend on which the search took. A dopant may also take a Zr's place, and that Zr then takes a nearby Hf's in its layer. r²SCAN+rVV10 relaxed the lowest few, with every atom free and steps from PET-MAD, and the other functionals' values are single points on the lowest that keeps the phase, or failing that the lowest. For the solution energy the undoped film takes up 1 cation of α-cristobalite and gives off 1 cation of monoclinic HfO2. By our own mark, a doped film keeps its phase if the bonds of the half of its cations that lie furthest from the dopants are, as vectors, within 0.16 Å of the undoped film's on average.", "known_errors": ["r²SCAN+rVV10's segregation energies, against 4 estimated from annealed surfaces (Y in ZrO2 and Al2O3, Ca in MgO and Mg in Al2O3): 143% off on average (our mark is 50%), and 3 are too large in size; 4 of 4 have the right sign. This missed our marks. Their trends across dopants, and the solution energies, are unchecked.", "The crystals' ionisation energies in HSE06, one-shot or self-consistent, against 9 from photoemission on oxides and GaN: 7% off on average (our mark is 10%), and 3 are too large in size; the changes between them are 71% off (mark 50%), and 24 of 27 go the right way. This missed our marks.", "A search with twice the effort, from another seed, found a lower form, by over 0.05 eV a cell, in 3 of 35 of the dopants' depths that keep their phase. The largest gain was 1.05 eV a cell, or 70% of their mean solution energy.", "In PBEsol, Quantum ESPRESSO's energies for each area differ from VASP's by 1.1% on average, in 82 of our bare films.", "On average over the 306 of our bare Hf0.5Zr0.5O2 films that had both, one-shot HSE06 differs from self-consistent HSE06 by 0.2% in the energy for each area, +0.05 eV (+0.6%) in the ionisation energy and +0.13 eV (+2.4%) in the gap.", "A dopant's own empty level may be further off. One-shot gaps are wider than self-consistent ones by 10% in TiO2, 32% in CeO2, and within 5% of them in our other compounds that had both.", "A doped film often has several nearly tied forms, and which is lowest can change the vacuum's step by 1 eV, or as much as its whole size."], "thickness_at_the_crystal's_density_nm": 1.56, "segregation_energy_eV_per_Si": {"about": "The film's energy with the dopants there, over that with them in its middle.", "in the top layer": {"r²SCAN+rVV10": -2.005, "r²SCAN": -2.048, "PBEsol": -2.209, "LDA": -2.385, "one-shot HSE06": -2.347, "methods_agree_on_the_sign": "yes"}, "in the second layer": {"r²SCAN+rVV10": -0.391, "r²SCAN": -0.43, "PBEsol": -0.592, "LDA": -0.631, "one-shot HSE06": -0.623, "methods_agree_on_the_sign": "yes"}}, "about_the_edges": "Against the vacuum beside each face. The film's own edges are its last filled and first empty levels, wherever in the film they lie.", "the_undoped_film's_own_edges_eV": {"r²SCAN+rVV10": {"top": {"ionisation_energy": 7.33, "electron_affinity": 3.25}, "bottom": {"ionisation_energy": 7.81, "electron_affinity": 3.73}, "gap": 4.08}, "one-shot HSE06": {"top": {"ionisation_energy": 8.1, "electron_affinity": 2.8}, "bottom": {"ionisation_energy": 8.58, "electron_affinity": 3.28}, "gap": 5.3}}, "about_the_sites": "Coordinations are Hoppe's effective ones, with their weighted bond lengths, and charges are Bader's.", "with_the_dopants": {"in the top layer": {"search": "PET-MAD relaxed 209 starts, of which 0 left the phase, and r²SCAN+rVV10 relaxed 3. Of PET-MAD's starts, 11 came from the forms that like dopants or hosts take. The others ended +0.02 and +0.47 eV from this one.", "r²SCAN+rVV10_change_in_the_bonds_far_from_them_A": 0.02, "that_change_in_each_layer_from_the_top_A": [0.81, 0.34, 0.09, 0.03, 0.02, 0.01], "solution_energy_eV_per_Si": {"r²SCAN+rVV10": -0.932, "r²SCAN": -0.818, "PBEsol": -0.952, "LDA": -1.134, "one-shot HSE06": -0.832, "methods_agree_on_the_sign": "yes"}, "change_from_the_undoped_film_in_the_top's_vacuum_over_the_bottom's_eV": {"r²SCAN+rVV10": 0.3, "r²SCAN": 0.31, "PBEsol": 0.27}, "the_film's_own_edges_eV": {"r²SCAN+rVV10": {"top": {"ionisation_energy": 7.95, "electron_affinity": 3.57}, "bottom": {"ionisation_energy": 8.12, "electron_affinity": 3.74}, "gap": 4.38}, "one-shot HSE06": {"top": {"ionisation_energy": 8.7, "electron_affinity": 3.08}, "bottom": {"ionisation_energy": 8.87, "electron_affinity": 3.25}, "gap": 5.62}}, "r²SCAN+rVV10_sites": [{"what": "Si", "depth_under_the_top_layer_A": -0.1, "coordination": 3.9, "bond_A": 1.632, "bader_charge_e": 3.21}]}, "in the second layer": {"search": "PET-MAD relaxed 187 starts, of which 0 left the phase, and r²SCAN+rVV10 relaxed 5. Of PET-MAD's starts, 13 came from the forms that like dopants or hosts take. The others ended +0.35, +0.48, +0.53 and +0.53 eV from this one.", "r²SCAN+rVV10_change_in_the_bonds_far_from_them_A": 0.08, "that_change_in_each_layer_from_the_top_A": [0.71, 0.5, 0.21, 0.09, 0.05, 0.03], "solution_energy_eV_per_Si": {"r²SCAN+rVV10": 0.682, "r²SCAN": 0.8, "PBEsol": 0.665, "LDA": 0.619, "one-shot HSE06": 0.892, "methods_agree_on_the_sign": "yes"}, "change_from_the_undoped_film_in_the_top's_vacuum_over_the_bottom's_eV": {"PBEsol": 0.22, "LDA": 0.23}, "the_film's_own_edges_eV": {"r²SCAN+rVV10": {"top": {"ionisation_energy": 7.92, "electron_affinity": 3.57}, "bottom": {"ionisation_energy": 8.12, "electron_affinity": 3.77}, "gap": 4.35}, "one-shot HSE06": {"top": {"ionisation_energy": 8.67, "electron_affinity": 3.11}, "bottom": {"ionisation_energy": 8.87, "electron_affinity": 3.31}, "gap": 5.56}}, "r²SCAN+rVV10_sites": [{"what": "Si", "depth_under_the_top_layer_A": 2.58, "coordination": 4.0, "bond_A": 1.665, "bader_charge_e": 3.2}]}, "in the middle": {"search": "PET-MAD relaxed 187 starts, of which 2 left the phase, and r²SCAN+rVV10 relaxed 2. Of PET-MAD's starts, 13 came from the forms that like dopants or hosts take. The others ended +0.00 eV from this one.", "r²SCAN+rVV10_change_in_the_bonds_far_from_them_A": 0.15, "that_change_in_each_layer_from_the_top_A": [0.07, 0.1, 0.19, 0.46, 0.4, 0.23], "solution_energy_eV_per_Si": {"r²SCAN+rVV10": 1.073, "r²SCAN": 1.23, "PBEsol": 1.257, "LDA": 1.25, "one-shot HSE06": 1.514, "methods_agree_on_the_sign": "yes"}, "change_from_the_undoped_film_in_the_top's_vacuum_over_the_bottom's_eV": {"r²SCAN+rVV10": 0.04, "r²SCAN": 0.04, "PBEsol": 0.04, "LDA": 0.04}, "the_film's_own_edges_eV": {"r²SCAN+rVV10": {"top": {"ionisation_energy": 7.36, "electron_affinity": 3.35}, "bottom": {"ionisation_energy": 7.8, "electron_affinity": 3.79}, "gap": 4.01}, "one-shot HSE06": {"top": {"ionisation_energy": 8.13, "electron_affinity": 2.85}, "bottom": {"ionisation_energy": 8.57, "electron_affinity": 3.29}, "gap": 5.28}}, "r²SCAN+rVV10_sites": [{"what": "Si", "depth_under_the_top_layer_A": 7.84, "coordination": 4.0, "bond_A": 1.666, "bader_charge_e": 3.2}]}}, "r²SCAN+rVV10_structure_with_the_dopants_in_the_top_layer": {"cell_A": [[10.217, 0.0, 0.0], [0.0, 5.208, 0.0], [0.0, 0.0, 29.2]], "fractional_positions": {"O": "0.6721 0.1216 0.7603; 0.9732 0.2082 0.7601; 0.2059 0.6861 0.7601; 0.3779 0.0909 0.7468; 0.4342 0.6307 0.7152; 0.9284 0.7101 0.7101; 0.7027 0.3143 0.6812; 0.2439 0.8494 0.6772; 0.1960 0.3505 0.6762; 0.7157 0.8264 0.6727; 0.9590 0.2497 0.6692; 0.4716 0.2341 0.6599; 0.9757 0.8067 0.6172; 0.4790 0.7889 0.6134; 0.7761 0.2747 0.5945; 0.2779 0.2584 0.5941; 0.2338 0.7527 0.5883; 0.7382 0.7635 0.5843; 0.0404 0.2260 0.5732; 0.5409 0.2151 0.5671; 0.0141 0.7071 0.5251; 0.5142 0.7082 0.5233; 0.8203 0.2514 0.5062; 0.3195 0.2517 0.5056; 0.2765 0.7602 0.4981; 0.7804 0.7614 0.4947; 0.0850 0.3007 0.4807; 0.5890 0.3085 0.4778; 0.0570 0.8046 0.4329; 0.5637 0.7989 0.4321; 0.8610 0.2639 0.4173; 0.3621 0.2559 0.4169; 0.3203 0.7489 0.4092; 0.8229 0.7602 0.4038; 0.1243 0.2163 0.3906; 0.6249 0.2321 0.3878; 0.1267 0.7445 0.3383; 0.6238 0.7921 0.3342; 0.8924 0.2660 0.3312; 0.3779 0.1881 0.3284; 0.3826 0.6966 0.3241; 0.8788 0.7712 0.3130; 0.1616 0.2894 0.2975; 0.6573 0.3435 0.2946; 0.1092 0.7889 0.2473; 0.3956 0.8538 0.2427; 0.6761 0.8389 0.2408; 0.9046 0.2875 0.2397", "Si": "0.3132 0.8289 0.7291", "Zr": "0.0702 0.4659 0.7270; 0.8284 0.0597 0.7213; 0.8386 0.5613 0.6447; 0.3473 0.5388 0.6415; 0.3871 0.9628 0.5538; 0.8924 0.9698 0.5537; 0.4319 0.5489 0.4634; 0.9322 0.5464 0.4626; 0.4733 0.9632 0.3739; 0.9778 0.9677 0.3716; 0.0126 0.5204 0.2783; 0.5391 0.6588 0.2734", "Hf": "0.5315 0.2933 0.7249; 0.1232 0.0686 0.6322; 0.6272 0.0572 0.6264; 0.1696 0.4667 0.5400; 0.6709 0.4693 0.5385; 0.2113 0.0467 0.4502; 0.7139 0.0541 0.4488; 0.2583 0.4493 0.3599; 0.7448 0.4884 0.3582; 0.2526 0.9383 0.2852; 0.7882 0.0743 0.2756"}}, "run_times": ["a crystal's r²SCAN+rVV10 relaxation in VASP, with steps from PET-MAD, 7 runs (12 to 24 atoms): 246 to 776 s each on 16 vCPUs (AMD EPYC, Intel Xeon).", "a search of the faces with the learned potential PET-MAD, 4 runs (36 to 72 atoms): 219 to 600 s each on 16 vCPUs (AMD EPYC, Intel Xeon).", "a film's r²SCAN+rVV10 relaxation in VASP, with steps from PET-MAD, 14 runs (36 to 72 atoms): 471 to 1,874 s each on 16 vCPUs (AMD EPYC, Intel Xeon).", "a search of the dopants' sites with the learned potential PET-MAD, 6 runs (72 atoms): 119 to 227 s each on 32 vCPUs (AMD EPYC, Intel Xeon).", "a search of the dopants' sites with the learned potential PET-MAD, 9 runs (72 atoms): 40 to 120 s each on 8 vCPUs (AMD EPYC, Intel Xeon).", "a film's single points in VASP, in r²SCAN+rVV10, r²SCAN, PBEsol and the LDA, with Bader's charges by critic2, 4 runs (72 atoms): 1,381 to 2,049 s each on 16 vCPUs (AMD EPYC, Intel Xeon).", "a film's one-shot HSE06 single point in VASP, after one in r²SCAN+rVV10, 4 runs (72 atoms): 995 to 1,339 s each on 16 vCPUs (AMD EPYC).", "a crystal's single points in VASP, in r²SCAN+rVV10, r²SCAN, PBEsol and the LDA, with Bader's charges by critic2, 2 runs (12 to 24 atoms): 203 to 379 s each on 8 vCPUs (AMD EPYC).", "a crystal's one-shot HSE06 single point in VASP, after one in r²SCAN+rVV10 (24 atoms): 148 s on 16 vCPUs (AMD EPYC).", "a crystal's r²SCAN+rVV10 relaxation in VASP, with steps from PET-MAD (12 atoms): 447 s on 8 vCPUs (AMD EPYC).", "a crystal's one-shot HSE06 single point in VASP, after one in r²SCAN+rVV10, 2 runs (12 atoms): 104 to 135 s each on 8 vCPUs (AMD EPYC).", "a crystal's single points in VASP, in r²SCAN+rVV10, r²SCAN, PBEsol and the LDA, with Bader's charges by critic2 (12 atoms): 176 s on 16 vCPUs (AMD EPYC)."]}